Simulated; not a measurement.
{"formula": "LiTaO3", "space_group": "C2/m", "property": "spin–orbit splittings at the band edges", "method": {"name": "r²SCAN with spin–orbit coupling", "program": "dft", "known_error": "In our tests on 11 semiconductors with no atom heavier than tellurium, r²SCAN's split-off energies were typically 5% under the measured ones (in Carrier and Wei, arXiv:cond-mat/0403409), while its gaps are usually too narrow, and its spin splittings have had only one test against measurement (Sakano et al., arXiv:1205.3005)."}, "notes": ["The bands, and so the gap, were made self-consistent with spin–orbit coupling, with no atom moved.", "The crystal has an inversion, which with time reversal keeps every level twofold, so no band's spins are split.", "Coordinates of k are in the reciprocal axes of the conventional cell.", "The remaining notes are on the crystal's structure and ground state.", "In a wide-gap oxide of Ti, V, Nb, Ta, Mo or W, the gap in r²SCAN is typically 0 to 15% below the measured edge of absorption, by our tests."], "structure": {"cell": {"a": 9.32, "b": 8.351, "c": 6.159, "beta": 91.54}, "sites": [["Li", "4g", 0, 0.1858, 0], ["Li", "4i", 0.1849, 0, 0.6753], ["Ta", "4h", 0, 0.3051, 0.5], ["Ta", "4i", 0.2581, 0, 0.2266], ["O", "4i", 0.1547, 0, 0.9716], ["O", "4i", 0.3687, 0, 0.5572], ["O", "8j", 0.1, 0.3291, 0.7911], ["O", "8j", 0.1286, 0.1555, 0.3816]], "relaxed_in": "r²SCAN", "starting_structure": "a guess, made by putting other elements into another crystal's structure, and relaxing or resizing it with learned potentials"}, "values": {"r²SCAN_gap_without_the_coupling_eV": 4.13, "r²SCAN_gap_with_the_coupling_eV": 4.1, "valence_top_at": "Γ", "conduction_bottom_at": "zone-boundary point k = (1, 0, 0)", "valence_spin_splitting_meV": 0, "valence_spin_splitting_coefficient_α_eV_Å": 0, "conduction_spin_splitting_meV": 0, "conduction_spin_splitting_coefficient_α_eV_Å": 0}, "measured": ["Measured on LiTaO3 (R3c): band gap 4.7 eV."], "ground_state": {"method": "r²SCAN", "program": "dft", "energy_above_hull_meV_per_atom": 62, "magnetic_order": "none"}, "notes_on_the_results": {"notes": ["Without the coupling, neither edge is a threefold level that lies clear of the other bands, so no split-off energy is given.", "The remaining notes are on the crystal's structure and ground state.", "The crystal lies 62 meV per atom above another structure of this formula, a measured one (COD 2101846) in space group R3c."]}, "run_times": {"this_property": ["r²SCAN+SOC single point with band energies (20 atoms, 36 k-points, with a search for the band edges over many further k-points): 17 s on 16 vCPUs (AMD EPYC)."]}}